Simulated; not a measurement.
{"formula": "C6H15N3O9", "space_group": "P2_1", "property": "band gap", "method": {"name": "HSE06, without phonons or spin–orbit coupling, but for the values that name the coupling", "program": "dft", "known_error": "In our tests on crystals of molecules or rare-gas atoms, HSE06's gap was 2 to 4.6 eV narrower than our G₀W₀'s and 3.8 narrower than one measured band gap, though 0.3 above one edge of absorption."}, "notes": ["The nitrate ion also absorbs light near 4.1 eV, by an excitation within the ion, which a band gap leaves out (in water at 303 nm: Holliman et al., 2017, Sci. Rep. 7, 11105).", "Coordinates of k are in the reciprocal axes of the conventional cell."], "structure": {"cell": {"a": 5.847, "b": 8.011, "c": 11.343, "beta": 99.74}, "sites": [["C", "2a", 0.0478, 0, 0.3626], ["C", "2a", 0.2329, 0.8892, 0.4337], ["C", "2a", 0.3001, 0.15, 0.8502], ["C", "2a", 0.3552, 0.1822, 0.9837], ["C", "2a", 0.3897, 0.6492, 0.966], ["C", "2a", 0.4601, 0.8988, 0.3846], ["H", "2a", 0.0332, 0.1184, 0.0251], ["H", "2a", 0.139, 0.5163, 0.8013], ["H", "2a", 0.1145, 0.9357, 0.5943], ["H", "2a", 0.1151, 0.17, 0.8179], ["H", "2a", 0.1696, 0.7605, 0.4275], ["H", "2a", 0.222, 0.9524, 0.0324], ["H", "2a", 0.2564, 0.0981, 0.1382], ["H", "2a", 0.2304, 0.9173, 0.8195], ["H", "2a", 0.3303, 0.0605, 0.5721], ["H", "2a", 0.2918, 0.328, 0.4884], ["H", "2a", 0.3186, 0.3125, 0.002], ["H", "2a", 0.3844, 0.8605, 0.6136], ["H", "2a", 0.3977, 0.2397, 0.8066], ["H", "2a", 0.4206, 0.8743, 0.2888], ["H", "2a", 0.4655, 0.5238, 0.6025], ["O", "2a", 0.0079, 0.958, 0.25], ["O", "2a", 0.0474, 0.6126, 0.5915], ["O", "2a", 0.0683, 0.3628, 0.177], ["O", "2a", 0.1793, 0.449, 0.3599], ["O", "2a", 0.2407, 0.716, 0.0179], ["O", "2a", 0.3518, 0.5554, 0.8752], ["O", "2a", 0.3678, 0.9867, 0.8216], ["O", "2a", 0.3653, 0.2497, 0.2869], ["O", "2a", 0.3759, 0.2788, 0.5623], ["N", "2a", 0.204, 0.3539, 0.2734], ["N", "2a", 0.2055, 0.0787, 0.0483], ["N", "2a", 0.2686, 0.9389, 0.5615]], "relaxed_in": "r²SCAN+rVV10", "starting_structure": "a measured one from the Crystallography Open Database"}, "values": {"band_gap_eV": 5.31, "gap_type": "direct", "valence_top_at": "zone-boundary point k = (0.5, 0, −0.5)", "conduction_bottom_at": "zone-boundary point k = (0.5, 0, −0.5)", "least_direct_gap_eV": 5.31, "band_gap_with_spin_orbit_eV": 5.31}, "ground_state": {"method": "r²SCAN+rVV10", "program": "dft", "energy_above_hull_meV_per_atom": 260, "band_gap_eV": 3.95, "magnetic_order": "none"}, "notes_on_the_results": {"notes": ["The valence bands are as high at the zone-boundary point k = (0.5, 0, 0), to within 0.01 eV.", "Spin–orbit coupling doesn't change the gap in r²SCAN on this structure, and so is taken not to change HSE06's."]}, "run_times": {"this_property": ["HSE06 single point with band energies (66 atoms, 18 k-points, bands at 9 k-points): 58 s on 16 vCPUs (AMD EPYC).", "r²SCAN single point, 2 runs (66 atoms): 8 s (24 k-points) and 31 s (84 k-points) on 16 vCPUs.", "r²SCAN single point with band energies, 3 runs (66 atoms, 24 k-points): from 14 s (bands at 16 k-points) to 55 s (bands at 52 k-points) on 16 vCPUs, summing to 2.0 min.", "r²SCAN+SOC single point with band energies (66 atoms, 24 k-points, with a search for the band edges over many further k-points): 5.1 min on 16 vCPUs (Intel Xeon).", "Together these used 2.3 vCPU-hours.", "Of these, the runs added for a study of the band edges with spin–orbit coupling (methods run: r²SCAN, r²SCAN+SOC) used 2.1 vCPU-hours.", "A calculation may also rest on runs that weren't added for it."]}}